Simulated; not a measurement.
{"formula": "RbHC4O4Cl6", "space_group": "C2/c", "property": "electric field gradients and quadrupole couplings", "method": {"name": "r²SCAN+rVV10", "program": "dft", "known_error": "In our tests on 74 crystals, 83 quadrupole couplings of various elements lay typically 10% from the measured ones, and within 25% four times in five, though small ones can be far off."}, "notes": ["The gradients are for atoms at rest. Vzz is the tensor's principal value of largest size. A coupling is the size of eQVzz/h, for the isotope's tabulated quadrupole moment Q (Stone, IAEA, INDC(NDS)-0833, 2021). A site's number counts its element's sites in the structure's order.", "Our tests had no ²H. Where water or a CH₃, NH₃ or NH₄ group turns, a measured coupling is an average, and can be far smaller.", "The remaining notes are on the crystal's structure and ground state.", "The gap in r²SCAN+rVV10 is typically 20 to 30% too narrow, by our tests."], "caution": "Some of these results are doubtful; see the notes after them.", "structure": {"cell": {"a": 20.363, "b": 6.638, "c": 8.985, "beta": 108.34}, "sites": [["Rb", "4e", 0, 0.3528, 0.25], ["H", "4a", 0, 0, 0], ["C", "8f", 0.0746, 0.1732, 0.6619], ["C", "8f", 0.1394, 0.1731, 0.8131], ["O", "8f", 0.0452, 0.0026, 0.6251], ["O", "8f", 0.0577, 0.3342, 0.5942], ["Cl", "8f", 0.1188, 0.3272, 0.9552], ["Cl", "8f", 0.162, 0.0721, 0.3922], ["Cl", "8f", 0.21, 0.2809, 0.7667]], "relaxed_in": "r²SCAN+rVV10", "starting_structure": "a calculated one from the Materials Cloud three-dimensional crystals database, as copied in the data set Massive Atomic Diversity"}, "values": {"sites": {"Rb": {"Vzz_1e21_V_per_m2": 3.67, "asymmetry": 0.5, "isotope": "87Rb", "quadrupole_coupling_size_MHz": 11.8, "highest_NQR_line_MHz": 6.16}, "H": {"Vzz_1e21_V_per_m2": 0.34, "asymmetry": 0.85, "isotope": "2H", "quadrupole_coupling_size_MHz": 0.023, "highest_NQR_line_MHz": 0.022}, "C1": {"Vzz_1e21_V_per_m2": 3.26, "asymmetry": 0.32}, "C2": {"Vzz_1e21_V_per_m2": -2.93, "asymmetry": 0.08}, "O1": {"Vzz_1e21_V_per_m2": 11.1, "asymmetry": 0.68, "isotope": "17O", "quadrupole_coupling_size_MHz": 6.88, "highest_NQR_line_MHz": 1.92}, "O2": {"Vzz_1e21_V_per_m2": -13.5, "asymmetry": 0.28, "isotope": "17O", "quadrupole_coupling_size_MHz": 8.38, "highest_NQR_line_MHz": 2.48}, "Cl1": {"Vzz_1e21_V_per_m2": 39.2, "asymmetry": 0.01, "Vzz_axis": "towards a neighbouring C", "isotope": "35Cl", "quadrupole_coupling_size_MHz": 77.3, "highest_NQR_line_MHz": 38.7}, "Cl2": {"Vzz_1e21_V_per_m2": 38.9, "asymmetry": 0.05, "Vzz_axis": "towards a neighbouring C", "isotope": "35Cl", "quadrupole_coupling_size_MHz": 76.8, "highest_NQR_line_MHz": 38.4}, "Cl3": {"Vzz_1e21_V_per_m2": 40.2, "asymmetry": 0.03, "Vzz_axis": "towards a neighbouring C", "isotope": "35Cl", "quadrupole_coupling_size_MHz": 79.4, "highest_NQR_line_MHz": 39.7}}}, "ground_state": {"method": "r²SCAN+rVV10", "program": "dft", "energy_above_hull_meV_per_atom": 138, "magnetic_order": "none"}, "notes_on_the_results": {"notes": ["By Löwdin's projections, Cl1's p orbital along the axis of Vzz holds 1.22 electrons, and the two across it 1.94 each on average; Cl2's p orbital along the axis of Vzz holds 1.23 electrons, and the two across it 1.94 each on average; Cl3's p orbital along the axis of Vzz holds 1.21 electrons, and the two across it 1.94 each on average. These counts move charge from anions to cations, so they compare only between sites with like neighbours, and to about 0.03 electron. In our tests such counts followed large changes of a gradient, but not always those of about 10%.", "Where the asymmetry is near 1, Vzz's sign and axis say little."]}, "run_times": {"this_property": ["r²SCAN+rVV10 single point with electric field gradients (32 atoms, 80 k-points): 19 s on 16 vCPUs (AMD EPYC).", "r²SCAN+rVV10 single point (32 atoms, 80 k-points): 23 s on 16 vCPUs (AMD EPYC).", "Together these used 11 vCPU-minutes."]}}